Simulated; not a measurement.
{"material": "amorphous SiO₂/largely crystalline HfO₂ with an oxide layer of 75% Nb and 25% Sc", "family": "dipole layers between amorphous silica and largely crystalline hafnia", "design": {"dopant": "Sc", "codopant": "Nb", "share": 75}, "added_cations_1e14_per_cm2": {"Nb": 5.44, "Sc": 1.81}, "method": "Learned potentials made this structure. NEP89 quenched the two films, and PET-MAD relaxed them, and then, with every mass set to 25 u, melted the middle of the stack at 5000 K, held it at 3200 K for 4.5 ps, cooled it to 1400 K in 9 ps and then to 100 K, and relaxed it. r²SCAN at 500 eV (PAW, Γ point, dipole correction) then relaxed it for up to 12 steps, towards 0.12 eV/Å. Atoms tagged 0 stayed where the potentials put them, and those tagged 2 moved as one body. The undoped stacks' and crystalline oxides' values were calculated beforehand in the DFT code, with the same PAW files. A threshold shift is the vacuum step of a blank, which is the same stack with a layer of HfO₂, less this stack's.", "check_against_measurements": "This method missed its check: for six elements, differences between mean shifts were 0.32 V off, where 0.25 was allowed and predicting no change gives 0.44. That supports a large change's direction, and not its size. The other quantities are unchecked. No measured shift was compared for Nb. Measured with Sc alone, in other stacks: −0.05 V for a whole film of its oxide, with fixed charge taken out (Adachi et al., ECS Transactions 11(4), 157, 2007).", "limits": "There is no silicon channel, gate metal or fixed charge, and the layer was put at the interface by hand. The potentials have no explicit long-range electrostatics. PET-MAD's energies favour large dipoles more than r²SCAN's do, so it probably exaggerates differences between layers. The slab's free faces can set its gap. The melt's height is fixed by an assumed volume for each oxide, which the added thickness mostly repeats.", "note": "This is one small glass. Its step scatters from glass to glass by 0.6 to 1.2 V, depending on the layer, so only the mean of many is a prediction. A state's shares are as the DFT code divides it among the atoms, and another division would give other shares.", "zero_of_the_shifts": "The blank only adds HfO₂ to HfO₂, which should shift nothing, yet its vacuum step lies 0.26 ± 0.05 V from that of the stack with no layer, for an unknown cause. So the zero of these shifts is unsure by about that much, and those from the blank were mostly more negative than the measured ones. This layer's mean shift is negative from the blank and positive from the stack with no layer, so the calculation doesn't show which way it moves a threshold.", "threshold_shift_of_all_cells_V": {"mean": -0.205, "standard_error": 0.066, "cells": 126, "mean_from_the_stack_with_no_layer": 0.056}, "r2SCAN": {"vacuum_step_hafnia_less_silica_eV": -0.603, "slab_gap_eV": 2.635, "highest_filled_state_shares": {"O": 0.95, "Si": 0.0, "Hf": 0.05, "Nb": 0.0, "Sc": 0.0}, "lowest_empty_state_shares": {"O": 0.34, "Si": 0.01, "Hf": 0.01, "Nb": 0.63, "Sc": 0.0}, "threshold_shift_V": -1.057, "largest_force_left_eV_per_angstrom": 0.041, "dopants": {"Nb": {"effective_coordination_number": 4.23, "oxygen_bond_angstrom": 1.897, "share_of_its_oxygens_on_Si": 0.5, "share_of_its_oxygens_on_Hf": 0.18}, "Sc": {"effective_coordination_number": 4.47, "oxygen_bond_angstrom": 2.027, "share_of_its_oxygens_on_Si": 0.3, "share_of_its_oxygens_on_Hf": 0.7}}, "Si_O_Si_bridges": 40, "oxygens_on_one_Si": 16, "O_O_bonds": 0}, "structure_from_the_learned_potentials": {"cell_angstrom": [10.5, 10.5, 30.0], "elements": "O O O O O O Si O O O O Si O Si O O O O O O Si Si O O O Si O O Si Si O O Si O O O Si Si O O O Si O Si O Si O O O O O Si Si Si O O Si Si O Si O Si O Si O O O Si O O O Si O Hf Hf O O Hf O Hf Hf O O Hf O O Hf O O O O O Hf Hf Hf O O O O O O Hf O Hf O O O Hf O Hf O Hf Hf Hf O O Hf O O O O O O Hf O O O O O O O O Hf O O O Hf Hf O O Hf Hf O O Nb Nb O O O Nb O O O Sc O O O O O Nb O O Nb O Nb O O O Sc O", "tags": "01110010100100101010101110010100001011001011010001100111001001001101110112221122112222222111111122212222122211122111112121111222112112212122211111111111111111111111111111", "positions_angstrom": [[5.513, 0.102, 5.772], [9.91, 0.84, 10.309], [1.686, 9.959, 11.13], [5.973, 6.967, 10.588], [1.048, 9.253, 6.536], [4.401, 6.578, 8.661], [4.335, 3.513, 9.875], [0.268, 1.223, 5.731], [7.629, 0.452, 12.565], [9.171, 1.807, 7.718], [7.974, 6.078, 5.603], [4.809, 3.478, 12.192], [6.774, 4.021, 6.582], [9.333, 6.546, 8.345], [6.292, 8.729, 12.431], [2.059, 8.61, 8.85], [8.521, 8.823, 11.108], [5.366, 3.629, 8.663], [9.28, 6.58, 9.936], [2.837, 3.448, 9.223], [5.012, 7.753, 9.569], [8.251, 4.642, 6.382], [4.392, 4.654, 11.084], [7.844, 6.565, 12.261], [1.692, 2.504, 11.377], [6.03, 10.327, 8.787], [4.247, 4.987, 6.619], [6.534, 10.488, 10.304], [10.263, 1.562, 8.87], [2.439, 8.717, 10.423], [8.074, 7.434, 7.79], [4.642, 2.486, 6.364], [9.298, 1.867, 6.097], [9.106, 3.44, 5.66], [0.142, 0.33, 16.099], [2.879, 0.58, 6.272], [7.408, 0.346, 14.179], [1.229, 6.218, 11.832], [4.71, 0.629, 8.246], [7.489, 8.835, 5.676], [2.206, 5.901, 15.875], [4.408, 0.924, 6.656], [2.192, 7.339, 11.241], [1.22, 5.326, 14.783], [7.22, 0.104, 7.733], [1.079, 0.289, 17.474], [5.75, 8.758, 8.549], [9.016, 5.047, 7.771], [2.831, 7.26, 6.715], [4.786, 2.345, 10.978], [1.699, 5.496, 13.219], [1.318, 0.357, 6.652], [1.547, 7.996, 7.442], [1.48, 3.561, 10.132], [10.353, 7.012, 12.172], [1.153, 5.021, 10.74], [7.268, 7.373, 6.357], [4.265, 6.544, 7.039], [8.061, 4.569, 15.194], [5.257, 3.793, 7.05], [1.049, 0.831, 8.189], [6.303, 7.109, 12.151], [5.643, 7.14, 6.396], [7.098, 10.354, 6.121], [7.58, 7.495, 18.829], [4.056, 8.756, 10.423], [0.276, 7.023, 7.725], [7.243, 9.761, 11.556], [1.52, 1.711, 18.036], [0.227, 3.072, 9.279], [8.124, 0.929, 5.459], [8.992, 7.274, 11.355], [9.228, 7.223, 20.731], [0.486, 1.857, 24.11], [0.487, 7.112, 24.108], [5.739, 3.01, 24.532], [5.576, 7.219, 20.342], [5.684, 3.384, 19.344], [9.24, 8.262, 24.533], [9.237, 9.697, 23.004], [0.518, 0.836, 20.485], [0.213, 10.17, 18.748], [2.232, 8.26, 24.534], [7.486, 7.113, 24.113], [7.486, 0.608, 22.524], [3.986, 0.608, 22.522], [2.237, 4.446, 23.011], [5.737, 8.261, 24.541], [9.237, 5.819, 24.482], [1.157, 8.353, 15.041], [5.756, 1.972, 20.794], [0.464, 7.519, 18.91], [5.912, 8.831, 19.148], [9.24, 8.597, 19.279], [7.563, 0.931, 20.38], [9.523, 2.862, 17.093], [7.49, 3.334, 22.717], [3.987, 5.859, 22.526], [0.49, 5.851, 22.529], [3.444, 7.32, 18.215], [0.488, 3.325, 22.719], [3.986, 7.11, 24.113], [5.734, 0.57, 24.478], [2.236, 9.695, 23.003], [2.196, 1.996, 20.631], [0.486, 8.575, 22.71], [2.239, 5.818, 24.483], [5.738, 4.45, 23.007], [7.614, 10.003, 18.981], [4.031, 0.772, 20.406], [5.684, 4.722, 20.913], [5.736, 9.698, 23.009], [9.24, 4.448, 23.01], [7.456, 6.086, 20.372], [9.151, 4.744, 20.765], [9.324, 9.971, 20.89], [2.352, 3.344, 19.153], [2.267, 7.147, 20.657], [2.235, 3.007, 24.54], [5.972, 9.014, 17.061], [3.987, 3.333, 22.722], [9.441, 2.029, 20.205], [9.228, 5.523, 17.632], [2.76, 7.737, 16.405], [5.464, 6.372, 13.286], [9.236, 0.567, 24.477], [3.988, 8.581, 22.724], [0.486, 0.601, 22.525], [4.102, 2.13, 18.875], [8.072, 9.398, 14.689], [7.486, 5.86, 22.529], [7.336, 2.278, 18.853], [0.478, 5.99, 20.351], [9.237, 3.009, 24.536], [5.735, 5.819, 24.481], [1.038, 3.667, 14.873], [7.487, 1.864, 24.106], [3.903, 6.031, 20.359], [7.486, 8.582, 22.722], [2.235, 0.565, 24.475], [3.986, 1.86, 24.107], [9.015, 3.606, 18.82], [5.864, 9.986, 20.871], [6.137, 3.73, 13.051], [6.288, 5.03, 14.516], [10.136, 9.305, 15.11], [8.041, 1.579, 14.904], [3.604, 3.253, 13.262], [6.993, 6.888, 15.447], [0.343, 0.575, 11.994], [10.33, 2.137, 13.029], [4.256, 8.101, 15.183], [0.58, 4.364, 19.02], [9.374, 2.914, 15.248], [1.984, 0.893, 13.487], [2.28, 4.648, 20.87], [10.184, 9.846, 13.187], [9.385, 8.131, 16.475], [5.147, 4.571, 15.694], [6.012, 8.673, 15.341], [4.085, 9.746, 19.117], [7.226, 4.74, 18.889], [1.815, 2.65, 13.35], [2.16, 9.979, 20.854], [8.808, 6.296, 16.128], [10.236, 5.954, 14.928], [2.123, 9.558, 17.24], [3.962, 4.628, 18.9], [2.253, 8.626, 19.289], [5.879, 10.454, 14.601]]}, "structure_after_r2SCAN": {"cell_angstrom": [10.5, 10.5, 30.0], "elements": "O O O O O O Si O O O O Si O Si O O O O O O Si Si O O O Si O O Si Si O O Si O O O Si Si O O O Si O Si O Si O O O O O Si Si Si O O Si Si O Si O Si O Si O O O Si O O O Si O Hf Hf O O Hf O Hf Hf O O Hf O O Hf O O O O O Hf Hf Hf O O O O O O Hf O Hf O O O Hf O Hf O Hf Hf Hf O O Hf O O O O O O Hf O O O O O O O O Hf O O O Hf Hf O O Hf Hf O O Nb Nb O O O Nb O O O Sc O O O O O Nb O O Nb O Nb O O O Sc O", "tags": "01110010100100101010101110010100001011001011010001100111001001001101110112221122112222222111111122212222122211122111112121111222112112212122211111111111111111111111111111", "positions_angstrom": [[5.513, 0.102, 5.772], [9.917, 0.845, 10.304], [1.729, 9.989, 11.115], [5.993, 6.984, 10.584], [1.048, 9.253, 6.536], [4.401, 6.578, 8.661], [4.337, 3.52, 9.878], [0.268, 1.223, 5.731], [7.704, 0.491, 12.528], [9.171, 1.807, 7.718], [7.974, 6.078, 5.603], [4.867, 3.519, 12.18], [6.774, 4.021, 6.582], [9.333, 6.546, 8.345], [6.342, 8.766, 12.42], [2.059, 8.61, 8.85], [8.57, 8.835, 11.106], [5.366, 3.629, 8.663], [9.283, 6.581, 9.932], [2.837, 3.448, 9.223], [5.018, 7.753, 9.57], [8.251, 4.642, 6.382], [4.404, 4.676, 11.067], [7.863, 6.589, 12.257], [1.731, 2.5, 11.382], [6.03, 10.327, 8.787], [4.247, 4.987, 6.619], [6.565, 10.494, 10.292], [10.263, 1.562, 8.87], [2.458, 8.734, 10.417], [8.074, 7.434, 7.79], [4.642, 2.486, 6.364], [9.298, 1.867, 6.097], [9.106, 3.44, 5.66], [0.252, 0.43, 16.09], [2.879, 0.58, 6.272], [7.517, 0.422, 14.154], [1.264, 6.219, 11.813], [4.71, 0.629, 8.246], [7.489, 8.835, 5.676], [2.353, 5.991, 15.807], [4.408, 0.924, 6.656], [2.206, 7.353, 11.218], [1.339, 5.382, 14.764], [7.22, 0.104, 7.733], [1.234, 0.406, 17.443], [5.75, 8.758, 8.549], [9.016, 5.047, 7.771], [2.831, 7.26, 6.715], [4.829, 2.372, 10.976], [1.78, 5.52, 13.186], [1.318, 0.357, 6.652], [1.547, 7.996, 7.442], [1.489, 3.55, 10.142], [10.38, 6.997, 12.162], [1.168, 5.021, 10.726], [7.268, 7.373, 6.357], [4.265, 6.544, 7.039], [8.163, 4.649, 15.185], [5.257, 3.793, 7.05], [1.049, 0.831, 8.189], [6.324, 7.147, 12.147], [5.643, 7.14, 6.396], [7.098, 10.354, 6.121], [7.758, 7.584, 18.84], [4.073, 8.767, 10.419], [0.276, 7.023, 7.725], [7.298, 9.789, 11.545], [1.73, 1.84, 17.914], [0.236, 3.068, 9.282], [8.124, 0.929, 5.459], [9.021, 7.28, 11.355], [9.412, 7.307, 20.724], [0.662, 1.94, 24.112], [0.663, 7.195, 24.11], [5.916, 3.094, 24.534], [5.732, 7.298, 20.314], [5.858, 3.455, 19.355], [9.417, 8.345, 24.535], [9.414, 9.78, 23.006], [0.681, 0.914, 20.508], [0.383, 10.304, 18.732], [2.408, 8.343, 24.536], [7.662, 7.197, 24.115], [7.662, 0.691, 22.526], [4.162, 0.691, 22.524], [2.413, 4.529, 23.013], [5.913, 8.344, 24.543], [9.413, 5.903, 24.484], [1.244, 8.446, 14.976], [5.925, 2.05, 20.798], [0.637, 7.618, 18.897], [6.084, 8.917, 19.145], [9.414, 8.684, 19.281], [7.736, 1.007, 20.384], [9.652, 2.956, 17.092], [7.666, 3.417, 22.719], [4.163, 5.942, 22.528], [0.666, 5.934, 22.531], [3.582, 7.433, 18.117], [0.664, 3.408, 22.721], [4.162, 7.193, 24.115], [5.91, 0.653, 24.48], [2.412, 9.778, 23.005], [2.341, 2.078, 20.58], [0.663, 8.658, 22.712], [2.416, 5.901, 24.485], [5.914, 4.534, 23.009], [7.784, 10.092, 18.975], [4.192, 0.853, 20.402], [5.863, 4.804, 20.917], [5.912, 9.782, 23.011], [9.417, 4.532, 23.012], [7.625, 6.175, 20.378], [9.327, 4.833, 20.752], [9.496, 10.054, 20.888], [2.525, 3.435, 19.116], [2.458, 7.233, 20.624], [2.411, 3.09, 24.542], [6.144, 9.081, 17.05], [4.163, 3.416, 22.724], [9.618, 2.118, 20.212], [9.364, 5.615, 17.602], [2.876, 7.844, 16.35], [5.486, 6.411, 13.276], [9.412, 0.65, 24.479], [4.164, 8.665, 22.726], [0.662, 0.684, 22.527], [4.277, 2.21, 18.884], [8.183, 9.476, 14.667], [7.662, 5.943, 22.531], [7.512, 2.358, 18.867], [0.661, 6.083, 20.347], [9.413, 3.092, 24.538], [5.911, 5.902, 24.483], [1.154, 3.728, 14.889], [7.663, 1.947, 24.108], [4.082, 6.089, 20.388], [7.662, 8.665, 22.724], [2.412, 0.648, 24.477], [4.162, 1.943, 24.109], [9.177, 3.691, 18.842], [6.037, 10.064, 20.864], [6.205, 3.787, 13.015], [6.389, 5.093, 14.486], [10.244, 9.406, 15.108], [8.16, 1.669, 14.843], [3.663, 3.281, 13.246], [7.108, 6.964, 15.375], [0.403, 0.627, 11.972], [10.427, 2.196, 13.039], [4.382, 8.209, 15.149], [0.749, 4.467, 19.007], [9.488, 3.002, 15.254], [2.054, 0.902, 13.505], [2.452, 4.724, 20.862], [10.241, 9.919, 13.162], [9.511, 8.21, 16.448], [5.255, 4.625, 15.662], [6.14, 8.757, 15.327], [4.26, 9.84, 19.099], [7.397, 4.828, 18.901], [1.891, 2.657, 13.381], [2.333, 10.06, 20.842], [8.923, 6.372, 16.105], [10.356, 6.009, 14.913], [2.256, 9.659, 17.192], [4.139, 4.718, 18.897], [2.434, 8.714, 19.262], [5.995, 10.542, 14.589]]}, "run_times": ["melt and quench of 2 cells with the learned potential PET-MAD, 64 runs (170 atoms): 2,147 to 6,907 s each on 4 vCPUs (AMD EPYC, Intel Xeon).", "r²SCAN relaxation, 126 runs (170 atoms): 148 to 974 s each on 16 vCPUs (AMD EPYC, Intel Xeon).", "HSE06 single point, 4 runs (170 atoms): 543 to 800 s each on 16 vCPUs (AMD EPYC, Intel Xeon)."]}